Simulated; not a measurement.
{"formula": "La5Sn3", "space_group": "P6_3/mcm", "property": "thermal expansion", "method": {"name": "the quasi-harmonic approximation to first order (Grüneisen's relation), by finite displacements in r²SCAN", "program": "The DFT code for the forces and stresses, with our own scripts for the phonons and their sums", "known_error": "In our test of r²SCAN on 24 metals, mostly elements, the mean coefficient near 300 K was typically 10% from the measured one, and nine in ten were within 27%, while along an axis r²SCAN and PBEsol differed by up to 7 × 10⁻⁶/K in seven metals, and by 17 in a layered one."}, "notes": ["The phonons are frozen waves at one special wavevector, in a supercell of 64 atoms, with the crystal pulled and pushed by up to 0.8%.", "The modes and the stiffness are kept as at 0 K, so above 300 K a real crystal's coefficient usually rises further than these do.", "The full quasi-harmonic approximation, which lets the crystal soften as it swells and here, as a simplification, takes each frequency as a straight line in the strain, is no surer than the first order.", "In our test, a finer set of wavevectors typically moved the Grüneisen parameter of a group of modes by under 0.1, but by up to 0.4, and its mean frequency by up to 6%.", "The listed modes are at the volume of 0 K, and their Grüneisen parameters are for pressure from all sides. A single mode's is less sure than a group's, above all at a low frequency.", "In a metal the axes are much less sure than their mean.", "Left out are defects, melting and other changes of phase, and any anharmonicity beyond the modes' shift with strain.", "The spins are held in their order of 0 K at every temperature, so the change of volume as that order is lost, as in Invar, is left out too, as is their heat capacity.", "Heat's excitation of an ion's low-lying d or f levels isn't calculated, so where such levels are unequally filled the axes can be far off.", "In our test of r²SCAN on magnetic metals, the mean coefficient was 1% too high for Fe, 18% too high for Co, 19% too low for Ni (against values from memory), and 2.4 times the measured one for Cr, which is near its Néel point.", "A mean coefficient is over the directions, and at one temperature unless a range is named. The bulk moduli are Reuss's bound. Those at 0 and 300 K are the static lattice's at those temperatures' volumes, so they have only the softening that comes from swelling. The modes are grouped by frequency, and their Grüneisen parameters are weighted by heat capacity. Those, the thermal pressures and any compliances are at the volume of 0 K with zero-point motion, and the mean coefficient is the thermal pressure over three times the modulus there.", "Wavevectors q are in the reciprocal axes of the conventional cell.", "The values leave out spin–orbit coupling.", "The remaining notes are on the crystal's structure and ground state.", "r²SCAN can give a metal moments that are too large, or that the real one lacks, and can choose the wrong order."], "caution": "Some of these results are doubtful; see the notes after them.", "structure": {"cell": {"a": 9.624, "c": 6.936}, "sites": [["La", "4d", "1/3", "2/3", 0], ["La", "6g", 0.2619, 0, 0.25], ["Sn", "6g", 0.6167, 0, 0.25]], "relaxed_in": "r²SCAN", "starting_structure": "a calculated one from the Materials Project"}, "values": {"mean_linear_expansion_at_300_K_1e-6_per_K": 9.8, "expansion_by_axis_at_300_K_1e-6_per_K": {"a": 5.8, "b": 5.8, "c": 17.9}, "thermal_pressure_by_axis_at_300_K_MPa_per_K": {"a": 1.3, "b": 1.3, "c": 1.5}, "compliances_at_0_K_per_TPa": {"S11 + S12": 9.93, "S13": -4.6, "S33": 19.9}, "mean_linear_expansion_by_temperature_1e-6_per_K": {"100 K": 8.6, "200 K": 9.6, "300 K": 9.8, "400 K": 9.9, "500 K": 9.9, "700 K": 9.9, "1000 K": null, "1300 K": null}, "mean_linear_expansion_from_300_to_1000_K_1e-6_per_K": null, "fully_quasi_harmonic_expansion_at_300_K_1e-6_per_K": 10.2, "mean_gruneisen_parameter_at_300_K": 1.15, "mean_frequency_by_third_of_the_modes_cm-1": {"lowest": 51, "middle": 82, "highest": 120}, "gruneisen_parameter_by_third_of_the_modes": {"lowest": 1.1, "middle": 1.0, "highest": 1.5}, "part_of_mean_expansion_by_third_of_the_modes_1e-6_per_K": {"lowest": 3.0, "middle": 2.8, "highest": 4.0}, "thermal_pressure_at_300_K_MPa_per_K": 1.4, "zero_point_swelling_percent_of_volume": 0.19, "volume_at_300_K_Å3_per_atom": 35.09, "density_at_300_K_g_per_cm3": 6.21, "static_bulk_modulus_GPa": 47, "bulk_modulus_at_0_K_GPa": 47, "bulk_modulus_at_300_K_GPa": 46, "heat_capacity_at_constant_pressure_at_300_K_J_per_K_mol_atoms": 25.3, "specific_heat_at_300_K_J_per_g_K": 0.193, "electrons_part_of_heat_capacity_J_per_K_mol_atoms": 0.5, "calculated_wavevectors": [{"at": "q = (0, 0, 1/4)", "modes_as_cm-1_and_gruneisen_parameter": [[24, 0.9], [24, 0.9], [35, 1.9], [43, 0.8], [43, 0.8], [53, 1.0], [53, 1.0], [56, 1.2], [56, 1.2], [57, 0.3], [57, 0.3], [58, 1.1], [60, 0.9], [66, 1.9], [66, 1.9], [71, 1.1], [71, 1.1], [71, -0.4], [71, 0.7], [74, 0.8], [74, 0.8], [76, 0.8], [76, 1.4], [80, -0.4], [85, 1.3], [86, 2.1], [86, 2.1], [89, 1.7], [90, 0.5], [90, 1.1], [90, 1.1], [94, 1.5], [100, 1.1], [100, 1.1], [101, 1.8], [101, 1.8], [116, 1.2], [117, 1.6], [117, 1.6], [120, 1.3], [121, 1.7], [121, 1.7], [134, 1.5], [135, 1.4], [135, 1.4], [136, 1.4], [136, 1.4], [138, 1.4]]}]}, "ground_state": {"method": "r²SCAN", "program": "dft", "energy_above_hull_meV_per_atom": 0, "magnetic_order": "ferromagnetic"}, "notes_on_the_results": {"notes": ["Those differ slightly, which adds to the error of any difference between the runs, and can by itself fail a check.", "The wavevectors were chosen by the learned potential PET-OMat, which gives 8.6 × 10⁻⁶/K for the mean coefficient at 300 K, on a structure that the potential relaxed and DFT didn't. In our tests such a set typically missed a denser one's mean coefficient by 1%, and one time in ten by 4%, and an axis by three times as much.", "By 1000 K its length along an axis has changed by over 1.7%, beyond which this first-order theory isn't trusted. At face value, and if the crystal stays solid, its mean coefficients in 10⁻⁶/K are 9.9 at 1000 K, 9.8 at 1300 K and an average of 9.9 from 300 to 1000 K, none of which is counted as a result.", "Modes with a negative Grüneisen parameter cancel 1% of what the rest adds to the mean coefficient.", "In DFT the crystal has no imaginary mode at the wavevectors that were calculated for these numbers, near the volume that zero-point motion gives it. The electrons are smeared by 0.25 eV, which can hide an instability that comes from states near the Fermi level. The crystal is stable throughout the zone in the learned potential PET-OMat, on a structure that the potential relaxed and DFT didn't.", "A separate calculation of its harmonic spectrum, by frozen waves, found no imaginary mode at its own wavevectors."]}, "run_times": {"this_property": ["The learned potential PET-OMat, relaxation, and quasi-harmonic phonons in supercells (16-atom unit cell): 93 s on 4 vCPUs (Intel Xeon).", "r²SCAN single point, 23 runs (spin-polarised): from 28 s (16 atoms, 96 k-points) to 10 min (64 atoms, 16 k-points) on 16 vCPUs, summing to 92 min.", "r²SCAN single point, 3 runs (64 atoms, 16 k-points, spin-polarised): 25 to 30 min each on 16 vCPUs (AMD EPYC), summing to 84 min.", "Together these used 47 vCPU-hours."]}}